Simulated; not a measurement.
{"formula": "NaHoGeO4", "space_group": "Pnma", "property": "electric field gradients and quadrupole couplings", "method": {"name": "r²SCAN", "program": "our DFT code", "known_error": "In our tests on 74 crystals, 83 quadrupole couplings of various elements lay typically 10% from the measured ones, and within 25% four times in five, though small ones can be far off."}, "notes": ["The gradients are for atoms at rest. Vzz is the tensor's principal value of largest size. A coupling is the size of eQVzz/h, for the isotope's tabulated quadrupole moment Q (Stone, IAEA, INDC(NDS)-0833, 2021). A site's number counts its element's sites in the structure's order.", "Any hyperfine field from the 4f moments of Ho is left out.", "The remaining notes are on the crystal's structure and ground state.", "Ho is calculated as trivalent, with its 4f electrons held in the core, so their moment and levels are left out. Its PAW file is pslibrary's, regenerated with an added f projector that was set by agreement with VASP.", "The gap in r²SCAN is usually too narrow, but the 4f levels that are left out, above all Pr's and Tb's, can really lie inside a wide gap, and make the real one narrower still."], "caution": "Some of these results are doubtful; see the notes after them.", "values": {"sites": {"Na": {"Vzz_1e21_V_per_m2": 1.28, "asymmetry": 0.41, "Vzz_axis": "at 82° to its shortest bond (to O)", "isotope": "23Na", "quadrupole_coupling_size_MHz": 3.22, "highest_NQR_line_MHz": 1.65}, "Ho": {"Vzz_1e21_V_per_m2": null}, "Ge": {"Vzz_1e21_V_per_m2": 6.15, "asymmetry": 0.95, "isotope": "73Ge", "quadrupole_coupling_size_MHz": 29.2, "highest_NQR_line_MHz": 4.49}, "O1": {"Vzz_1e21_V_per_m2": 8.96, "asymmetry": 0.02, "isotope": "17O", "quadrupole_coupling_size_MHz": 5.54, "highest_NQR_line_MHz": 1.66}, "O2": {"Vzz_1e21_V_per_m2": 9.52, "asymmetry": 0.11, "isotope": "17O", "quadrupole_coupling_size_MHz": 5.9, "highest_NQR_line_MHz": 1.76}, "O3": {"Vzz_1e21_V_per_m2": 7.43, "asymmetry": 0.05, "isotope": "17O", "quadrupole_coupling_size_MHz": 4.6, "highest_NQR_line_MHz": 1.38}}}, "structure": {"cell": {"a": 11.363, "b": 6.406, "c": 5.252}, "sites": [["Na", "4a", 0, 0, 0], ["Ho", "4c", 0.2229, 0.25, 0.4959], ["Ge", "4c", 0.403, 0.25, 0.0552], ["O", "4c", 0.046, 0.25, 0.3247], ["O", "4c", 0.3897, 0.25, 0.7276], ["O", "8d", 0.1738, 0.5416, 0.7089]], "relaxed_in": "r²SCAN", "starting_structure": "a measured one from the Crystallography Open Database"}, "ground_state": {"method": "r²SCAN", "program": "our DFT code", "energy_above_hull_meV_per_atom": 0, "magnetic_order_without_4f_moments": "none"}, "notes_on_the_results": {"notes": ["In 10²¹ V/m², Vzz comes out as +15.7 (asymmetry 0.54) at Ho. That isn't given as a value, since the 4f electrons are frozen as a round shell, which leaves out their own gradient.", "Where the asymmetry is near 1, Vzz's sign and axis say little."]}, "run_times": {"this_property": ["Our DFT code, r²SCAN single point with electric field gradients (28 atoms, 108 k-points): 11 s on 16 vCPUs (AMD EPYC)."]}}